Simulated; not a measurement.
{"formula": "TiVO4", "space_group": "Pmn2_1", "property": "Bader charges", "method": {"name": "r²SCAN+U (U = 1.4 eV on Ti and 1 eV on V), with Bader's analysis of the density", "program": "our DFT code", "known_error": "In our tests on over 100 crystals, our DFT code's and VASP's mean charges of an element differed by 0.01 e in the median, and by about 0.3 e at most, in perchlorates, where our DFT code's match a calculation with all the electrons."}, "notes": ["Sites are numbered by element in the order of the structure's list, and are given only where an element's atoms differ by 0.05 e or more.", "A Bader charge is not an oxidation state: in a salt it's usually smaller, and in an alloy it also counts how the atoms share the space.", "Our own script averages the atoms' charges, and gives any maximum of the density on a bond between two like atoms of a non-metal or metalloid to those atoms.", "The remaining notes are on the crystal's structure and ground state.", "r²SCAN+U can choose the wrong magnetic order, or give one to a crystal that really has none.", "A U can give moments to a compound with one d electron that really has none, as it does the metal SrVO₃, and VO₂, whose ions really pair."], "caution": "The crystal's structure or ground state is in some doubt; see the notes after the results.", "structure": {"cell": {"a": 3.829, "b": 3.695, "c": 9.579}, "sites": [["Ti", "2a", 0, 0.2391, 0], ["V", "2a", 0, 0.7019, 0.263], ["O", "2a", 0, 0.2452, 0.2231], ["O", "2a", 0, 0.2488, 0.8012], ["O", "2a", 0, 0.7435, 0.0525], ["O", "2a", 0, 0.7502, 0.4612]], "relaxed_in": "r²SCAN+U (U = 1.4 eV on Ti and 1 eV on V)", "starting_structure": "a calculated one from the Alexandria database"}, "values": {"mean_charges_e": {"Ti": 2.4, "V": 2.23, "O": -1.16}, "charges_of_unlike_sites_e": {"O1": -1.11, "O2": -1.16, "O3": -1.19, "O4": -1.18}, "mean_basin_volumes_Å3": {"Ti": 6.9, "V": 7.0, "O": 13.4}}, "ground_state": {"method": "r²SCAN+U", "program": "our DFT code", "energy_above_hull_meV_per_atom": 25, "magnetic_order": "ferromagnetic", "kind_of_order_is_decided_in_this_method": false}, "notes_on_the_results": {"notes": ["The remaining notes are on the crystal's structure and ground state.", "Another structure of this formula, one from Alexandria in space group C2/m, lies 23 meV per atom below the crystal.", "The magnetic order is undecided, since the lowest states are too close to rank with confidence.", "The gap depends on the order: in r²SCAN+U and on the same k-points, another state, with opposed spins and no net moment, has a gap that is 0.06 eV wider."]}, "run_times": {"this_property": ["Our DFT code, r²SCAN+U single point with Bader charges (12 atoms, 288 k-points, spin-polarised): 1.8 min on 4 vCPUs (AMD EPYC)."]}}